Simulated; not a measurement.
{"formula": "BaMgIrZn2", "space_group": "P4/mmm", "property": "plasma frequency and Fermi velocity", "method": {"name": "r²SCAN", "program": "The DFT code and BoltzTraP2 26.3.1", "known_error": "In our tests on 28 metals, its plasma frequencies missed the measured ones by 13% in the median and were mostly too high, most of all in the magnets Fe and FeSn, at 1.7 and 2.6 times the measured."}, "notes": ["BoltzTraP2 interpolated the bands from 1045 irreducible k-points. The sums over the Fermi surface are at 300 K, without spin–orbit coupling. The plasma frequency is Drude's, unscreened. All electrons are taken to have one mean free path λ, which isn't calculated. Correlations that make electrons heavier are left out."], "structure": {"cell": {"a": 4.932, "c": 4.959}, "sites": [["Ba", "1a", 0, 0, 0], ["Mg", "1c", 0.5, 0.5, 0], ["Ir", "1d", 0.5, 0.5, 0.5], ["Zn", "2e", 0, 0.5, 0.5]], "relaxed_in": "r²SCAN", "starting_structure": "a calculated one from the Alexandria database"}, "values": {"plasma_frequency_eV": 4.39, "rms_fermi_velocity_1e5_m_per_s": 5.79, "resistivity_times_mean_free_path_1e-16_ohm_m2": 16.7, "lowest_plasma_frequency_eV": 4.31, "highest_plasma_frequency_eV": 4.42, "resistivity_times_mean_free_path_along_best_axis_1e-16_ohm_m2": 16.5, "resistivity_times_mean_free_path_along_worst_axis_1e-16_ohm_m2": 17.2}, "ground_state": {"method": "r²SCAN", "program": "dft", "energy_above_hull_meV_per_atom": 32, "magnetic_order": "none"}, "notes_on_the_results": {"notes": ["The plasma frequency is 4.42 eV in the ab plane and 4.31 along c, with a root mean square of 4.39. On their own k-mesh, these sums have 0.53 states per eV and atom at the Fermi level.", "The resistivity times λ is 16.5 × 10⁻¹⁶ Ω m² in the ab plane and 17.2 along c, with a harmonic mean of 16.7."]}, "run_times": {"this_property": ["r²SCAN single point with band energies, 5 runs (5 atoms, 360 k-points): from 12 s (bands at 70 k-points) to 19 s (bands at 320 k-points) on 4 vCPUs (AMD EPYC), summing to 77 s.", "r²SCAN single point with band energies, 2 runs (5 atoms, 360 k-points): 7 s (bands at 392 k-points) and 9 s (bands at 1,045 k-points) on 16 vCPUs (AMD EPYC).", "BoltzTraP2, band interpolation and Boltzmann transport, 4 runs (5 atoms, 4 bands): from 8 s (70 irreducible k-points) to 13 s (1,045 irreducible k-points) on 4 vCPUs (AMD EPYC), summing to 41 s.", "Together these used 12 vCPU-minutes."]}}